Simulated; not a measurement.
{"formula": "Ba2Co2PaO6", "space_group": "R-3m", "property": "lattice thermal conductivity", "of": {"temperature_K": 300}, "method": {"name": "harmonic phonons by finite displacements in r²SCAN+U", "program": "Our DFT code for the forces and phonopy 4.13 for the interpolation, with our own scripts for the force constants and sums", "known_error": "In our tests of r²SCAN, 11 of 136 crystals with a measured structure had an imaginary mode, and in 7 crystals whose lowest mode was at 20i to 73i cm⁻¹, VASP's lay within 9 cm⁻¹ of it."}, "notes": ["The vibrations are calculated without spin–orbit coupling, which can shift them with such heavy atoms.", "The remaining notes are on the crystal's structure and ground state.", "Few compounds of Pa have been made, so a missing competing phase is likelier than usual.", "In our tests on oxides, the gap in r²SCAN with a U missed measured ones by 0.5 eV on average, and was about as often too wide as too narrow.", "r²SCAN+U can choose the wrong magnetic order, or give one to a crystal that really has none."], "caution": "Some of these results are doubtful; see the notes after them.", "structure": {"cell": {"a": 6.154, "c": 16.856}, "sites": [["Ba", "6c", 0, 0, 0.2178], ["Co", "6c", 0, 0, 0.4309], ["Pa", "3a", 0, 0, 0], ["O", "18h", 0.1559, 0.8441, 0.0829]], "relaxed_in": "r²SCAN+U (U = 2.3 eV on Co)", "starting_structure": "a calculated one from the Alexandria database"}, "values": {"conductivity_W_per_m_K": null}, "ground_state": {"method": "r²SCAN+U", "program": "our DFT code", "energy_above_hull_meV_per_atom": 159, "magnetic_order": "antiferromagnetic"}, "notes_on_the_results": {"notes": ["No conductivity was calculated, since the Boltzmann equation needs every phonon to be real.", "There are imaginary modes at 4 of the 4 wavevectors that were calculated. The lowest calculated mode is 153i cm⁻¹ at Γ. It has 100% of its kinetic energy on O, and moves the atoms mostly perpendicular to c. O moves furthest. So the crystal would distort at 0 K, unless zero-point motion prevents it. Heat can make such a structure stable, which harmonic phonons can't show.", "The remaining notes are on the crystal's structure and ground state.", "The lowest calculated mixture of competing phases rests on the fitted energy of Co, with which that metal's compounds are usually off by 0.1 eV for each of its atoms, and seldom by over 0.3. Alloys and other metal-rich compounds of Co are left out in r²SCAN+U, and one of them might lower the mixture."]}, "run_times": {"this_property": ["Our DFT code, r²SCAN+U single point (22 atoms, 64 k-points, spin-polarised): 2.4 min on 4 vCPUs (Intel Xeon).", "Our DFT code, r²SCAN+U single point, 37 runs (spin-polarised): from 90 s (22 atoms, 64 k-points) to 8.9 min (44 atoms, 32 k-points) on 16 vCPUs, summing to 2.7 h.", "Our DFT code, PBEsol+U single point, 5 runs (22 atoms, spin-polarised): from 23 s (25 k-points, light settings) to 81 s (108 k-points) on 4 vCPUs (Intel Xeon), summing to 3.8 min.", "Our DFT code, PBEsol+U search for the lowest filling of the orbitals, 2 runs (22 atoms, 16 k-points, spin-polarised, light settings): 21 to 41 s each on 4 vCPUs (Intel Xeon).", "Our DFT code, PBEsol+U relaxation (22 atoms, 32 k-points, spin-polarised, 7 steps): 62 s on 16 vCPUs (Intel Xeon).", "Our DFT code, PBEsol+U single point with band energies, 3 runs (22 atoms, 108 k-points, spin-polarised): from 48 s (bands at 35 k-points) to 55 s (bands at 39 k-points) on 16 vCPUs (Intel Xeon), summing to 2.6 min.", "Our DFT code, PBEsol+U DFPT permittivity and Born charges with their ground state (22 atoms, 49 k-points, 64-point k-mesh for the field's response in a reduced basis, spin-polarised): 7.3 min on 16 vCPUs (Intel Xeon).", "phonopy, phonon spectrum and thermal properties from given force constants (11 atoms): 5 s on 4 vCPUs (AMD EPYC).", "phonopy, phonon density of states from given force constants (11 atoms): 3 s on 4 vCPUs (AMD EPYC).", "Together these used 47 vCPU-hours."]}}